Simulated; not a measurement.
{"material": "anatase TiO₂ with 2 Sc for Ti and 2 Cl for O in 8 formula units, in the lowest arrangement found, stress-free", "wanted": "its permittivity, soft modes and gap, as a capacitor's dielectric", "series": ["anatase TiO₂ with 2 Sc for Ti in 8 formula units, made neutral, in the lowest arrangement found, stress-free: what makes it neutral changes", "anatase TiO₂ with 2 M for Ti and 2 Cl for O in 8 formula units, in the lowest arrangement found, stress-free: M changes", "anatase TiO₂ with n times 1 Sc for Ti and 1 Cl for O, in the lowest arrangement found, stress-free: the share changes"], "method": "Plane-wave PAW DFT in VASP 6.6.1 (a patched build, r10 and r13), at 0 K and without spin, in a neutral periodic cell, Ti₆Sc₂O₁₄Cl₂. It has a cutoff of 600 eV, mostly the GW potentials, a correction for Pulay stress, and 8 k-points, moved a quarter of a step off Γ. The learned potential PET-MAD relaxed all 90 distinct arrangements of the added and missing atoms. It then searched for distortions from 222 shaken starts, and PBEsol relaxed its lowest 6 minima and went on from the lowest. The arrangements had two searches, of which the second and longer favoured symmetric ones, and replaced the first only if PBEsol put it 3 meV per formula unit lower. Each functional relaxed the atoms and the lattice itself, and went on downhill wherever a vibration at Γ was unstable, alone or with a strain, whose stiffness was taken from the learned potential. So only distortions with this cell's period were tried. PBEsol had put 5 other forms of the anatase cell, with up to 13.3% less volume, within 33 meV per formula unit of its own, so r²SCAN+rVV10 and the LDA then relaxed them too. Since the functionals then had different forms of the anatase cell, r²SCAN+rVV10, PBEsol and the LDA each relaxed another functional's form too. That gave no minimum of this phase over 0.5 meV per formula unit below the one that each functional already had, which may be such a form itself. Each functional's values are for the lowest minimum of this phase that it reached, to within 0.5 meV per formula unit, and any force constants that it takes from PBEsol are for PBEsol's own relaxation of that form or of its start. Force constants are by central differences: along all 69 directions in PBEsol, and along the soft and polar ones (19 in r²SCAN+rVV10 and 17 in the LDA) in the others, with PBEsol's between the rest. Optical permittivities and Born charges are by perturbation theory, which VASP doesn't have for meta-GGAs. So each permittivity that is labelled r²SCAN+rVV10 has that functional's structure and forces, but PBEsol's optical part and Born charges on that structure. For fields of 1 MV/cm, the atoms are relaxed at fixed strain under the field's forces on their zero-field Born charges, with the symmetry that the field leaves. Gaps are on a finer mesh through Γ. A hybrid's is for the r²SCAN+rVV10 structure, as PBEsol's gap there plus the hybrid's change from it on a coarse mesh. The dielectric-dependent hybrid is PBE0 with its share of exact exchange set to 1 over PBEsol's mean optical permittivity there.", "definitions": "Permittivities are relative and at fixed strain, for one domain with classical ions at 0 K, and have no part from moving walls, hopping defects or carriers. a, b and c are the conventional axes of the ideal anatase structure, as this cell deforms them. Where it shears them, values along a, b and c are along the three perpendicular directions that lie nearest to them. A mean is a third of the trace. A numerical range is for every force constant being 0.1 eV/Å² stiffer or softer, and a permittivity is given as over a value where a direction that carries a dipole is too flat to resolve. The permittivity between two fields is the change in electric displacement over the change in field, each applied to the relaxed cell. An axis's soft mode is the lowest transverse vibration that gives at least a tenth of the ions' permittivity along it, or else the one that gives most. Where several give about a tenth, a slight change in the forces can change which that is. A negative frequency is an imaginary one. A polar distortion is one that allows a polarisation which the ions on their ideal sites wouldn't, and may be only a dopant's off-centring. Shifts are from the nearest ideal sites, less the anions' mean shift. Their polarisation has no part from the electrons, and includes that of the atoms that move around a dopant or vacancy, which isn't ferroelectricity. Space groups hold within 0.012 Å, and coordinations are Hoppe's effective ones. A cell's framework is the bonds of the cations on Ti's sites, up to 1.3 times each one's mean length. The cell counts as its phase while it keeps most of the ideal framework's bonds, gains few others, and keeps roughly its shape, so it may be tilted, distorted, or rebuilt around a dopant.", "known_errors": ["Against measurements, where the first method is judged by marks that were set beforehand. In these checks alone, a cell with any polar distortion counts as having a 1/ε of 0, since none of the measured crystals is ferroelectric.", "1/ε of rutile, anatase, SnO₂ and GeO₂ at room temperature, in r²SCAN+rVV10, PBEsol and the LDA: 7 values are off by a mean 27%, 31% and 21%, or with signs −23%, −31% and −19% (mark 20%). That misses.", "1/ε of rutile, titanates and BaZrO₃ under 50 K, in r²SCAN+rVV10, PBEsol and the LDA: 6 values are off by a mean 32%, 49% and 31%, or with signs −27%, −49% and −2.7% (mark 20%). That misses.", "1/ε between undoped oxides or their axes, in r²SCAN+rVV10, PBEsol and the LDA: 20 changes are off by 23%, 24% and 26% of their mean size (mark 50%); the sign is right in 20, 20 and 20 of 20 (mark 80%). That passes. Scored again afterwards, with each polar cell's own permittivity: 20 changes are off by 24%, 26% and 26% of their mean size; the sign is right in 20, 19 and 20 of 20.", "1/ε with doping or alloying, in rutile, perovskites and MgO, where Al in rutile has only a sign, in r²SCAN+rVV10, PBEsol and the LDA: 7 changes are off by 132%, 122% and 136% of their mean size (mark 50%); the sign is right in 8, 5 and 7 of 10 (mark 80%). That misses. Scored again afterwards, with each polar cell's own permittivity: 7 changes are off by 62%, 72% and 63% of their mean size; the sign is right in 8, 6 and 7 of 10.", "SrTiO₃'s permittivity between ±1 MV/cm at room temperature, from a fit that is probably extrapolated, and which of two directions in rutile a field lowers more, in r²SCAN+rVV10, PBEsol and the LDA: 1 value is off by 39%, 54% and 17%, or with signs 39%, 54% and 17% (mark 30%); the sign is right in 1, 1 and 1 of 1 (mark 100%). That misses.", "Undoped oxides' soft modes at room temperature, in r²SCAN+rVV10, PBEsol and the LDA: 11 values are off by a mean 17%, 27% and 15%, or with signs −14%, −27% and −9% (mark 15%). That misses.", "Undoped oxides' lattice constants at room temperature, in r²SCAN+rVV10, PBEsol and the LDA: 12 values are off by a mean 0.2%, 0.3% and 1.2%, or with signs −0.2%, −0.3% and −1.2% (mark 0.5%). That passes.", "Undoped oxides' optical permittivity, which for the first method is PBEsol's on its structure, in r²SCAN+rVV10, PBEsol and the LDA: 7 values are off by a mean 15%, 16% and 15%, or with signs 15%, 16% and 15% (mark 10%). That misses.", "Undoped oxides' gaps, mostly optical ones, in HSE06, the dielectric-dependent hybrid, r²SCAN+rVV10, PBEsol and the LDA: 18 values are off by a mean 8%, 6%, 29%, 42% and 40%, or with signs −2.6%, 3.0%, −29%, −42% and −40% (mark 10%); 11 changes are off by 38%, 20%, 38%, 48% and 43% of their mean size (mark 50%); the sign is right in 10, 11, 10, 9 and 10 of 11 (mark 80%). That passes.", "A ferroelectric cell's permittivity is that of one frozen domain. So a dopant or strain that makes it more polar can lower it here, and yet raise it at room temperature, by bringing the Curie point nearer. No such permittivity has a check against measurements.", "A finer k-mesh moved a soft mode's force constant by up to 0.1 eV/Å² in rutile, anatase and SrTiO₃, which is about 3% of a permittivity of 100, and 30% of one of 1,000. Equivalent axes can differ by as much. Four cases were repeated whole on finer meshes, which moved their gaps by under 1%.", "In the first 63 repeats in Quantum ESPRESSO, with other potentials, PBEsol's 1/ε differed by a median 3%. Soft crystals differed more: KTaO₃'s permittivity was about 330 here and 2,500 there, and BaO's 109 and 75.", "A doped cell is one arrangement, and not an average over them. So the arrangement, and the cell's shape, can decide the sign of a change, and of a trend with the share.", "The learned potential slightly favours polar forms. Of the first 135 cells that were searched again from another seed, two ended lower, by 1 and 4 meV per formula unit. "], "doubts": ["Some of these results are doubtful; see the notes after them."], "static_permittivity_along_a_b_c": {"r²SCAN+rVV10": [37.0, 35.5, 10.0], "PBEsol": [38.9, 28.2, 6.81], "LDA": [76.3, 28.7, 23.1]}, "mean_static_permittivity": {"r²SCAN+rVV10": 27.5, "PBEsol": 24.6, "LDA": 42.7}, "principal_static_permittivities": {"r²SCAN+rVV10": [9.79, 35.1, 37.6], "PBEsol": [6.67, 28.2, 39.0], "LDA": [19.4, 29.0, 79.7]}, "optical_permittivity_along_a_b_c": {"PBEsol on the r²SCAN+rVV10 structure": [5.41, 5.35, 4.42], "PBEsol": [5.06, 5.05, 3.78], "LDA": [5.72, 6.01, 5.53]}, "along each form's most polarisable axis (a in r²SCAN+rVV10; a in PBEsol; a in the LDA)": {"static_permittivity's_numerical_range": {"r²SCAN+rVV10": [36.4, 37.7], "PBEsol": [38.1, 39.7], "LDA": [71.3, 82.8]}, "permittivity_between_fields_of_±1_MV_per_cm": {"r²SCAN+rVV10": 36.8, "PBEsol": 38.1, "LDA": 74.7}, "polarisation_gained_in_each_field_uC_per_cm2": {"r²SCAN+rVV10": [3.18, 3.16], "PBEsol": [3.3, 3.28], "LDA": [6.52, 6.52]}, "energy_stored_in_each_field_J_per_cm3": {"r²SCAN+rVV10": [1.58, 1.57], "PBEsol": [1.63, 1.61], "LDA": [3.17, 3.17]}}, "soft_mode_along_a_b_c_per_cm": {"r²SCAN+rVV10": [147, 66, 318], "PBEsol": [140, 270, 315], "LDA": [62, 288, 91]}, "its_share_of_the_ions'_permittivity": {"r²SCAN+rVV10": [0.27, 0.13, 0.21], "PBEsol": [0.33, 0.41, 0.19], "LDA": [0.33, 0.27, 0.19]}, "the_cell's_lowest_and_highest_optical_vibration_per_cm": {"PBEsol": [47, 840]}, "gap_eV": {"r²SCAN+rVV10": 2.9, "PBEsol": 2.53, "LDA": 2.34, "HSE06": 4.06, "dielectric-dependent hybrid": 4.31}, "dielectric-dependent_hybrid's_share_of_exact_exchange": 0.198, "space_group": {"r²SCAN+rVV10": "P1, with a polar distortion", "PBEsol": "P1, with a polar distortion", "LDA": "P-1"}, "a_b_c_A": {"r²SCAN+rVV10": [3.825, 3.798, 11.444], "PBEsol": [3.831, 3.757, 12.236], "LDA": [3.878, 3.76, 10.123]}, "angles_deg": {"r²SCAN+rVV10": [89.8, 80.8, 89.2], "PBEsol": [88.9, 82.9, 89.8], "LDA": [94.6, 93.4, 89.9]}, "volume_per_formula_unit_A3": {"r²SCAN+rVV10": 41.03, "PBEsol": 43.68, "LDA": 36.72}, "mean_polar_shift_of_Ti_along_a_b_c_A": {"r²SCAN+rVV10": [-0.011, 0.088, 0.001], "PBEsol": [-0.001, 0.077, 0.002], "LDA": [0.0, 0.0, 0.0]}, "polarisation_of_the_ions'_shifts_by_formal_charges_uC_per_cm2": {"r²SCAN+rVV10": 3.9, "PBEsol": 3.5, "LDA": 0.0}, "what_explains_them_in_r²SCAN+rVV10": {"by_element": {"Ti": {"mean_bond_A": 1.918, "shortest_bond_A": 1.738, "coordination": 5.3, "largest_shift_A": 1.06, "mean_PBEsol_born_charge_along_a_b_c_e": [6.02, 5.64, 4.05]}, "Sc": {"mean_bond_A": 2.028, "shortest_bond_A": 1.961, "coordination": 4.1, "largest_shift_A": 0.98, "mean_PBEsol_born_charge_along_a_b_c_e": [4.6, 4.22, 3.29]}, "Cl": {"largest_shift_A": 0.9, "mean_PBEsol_born_charge_along_a_b_c_e": [-0.5, -1.95, -1.36]}, "O": {"largest_shift_A": 0.98, "mean_PBEsol_born_charge_along_a_b_c_e": [-3.16, -2.74, -2.01]}}, "framework's_bonds": {"ideal": 48, "lost": 6, "new": 0}, "valence_edge": {"over_the_mean_potential_at_the_oxygen_cores_eV": 122.03, "elements'_shares": {"O": 0.94}}, "conduction_edge": {"over_the_mean_potential_at_the_oxygen_cores_eV": 124.93, "elements'_shares": {"Ti": 0.97}}}, "changes": {"from": "anatase TiO₂, stress-free", "1000 over the mean static permittivity": {"r²SCAN+rVV10": 15.4, "PBEsol": 21.3, "LDA": 1.0, "methods_agree_on_the_sign": "yes"}, "the permittivity between fields of ±1 MV/cm along the most polarisable axis": {"r²SCAN+rVV10": -20.5, "PBEsol": -24.5, "LDA": 21.6, "methods_agree_on_the_sign": "no"}, "the gap, in eV": {"r²SCAN+rVV10": 0.35, "PBEsol": 0.39, "LDA": 0.23, "HSE06": 0.37, "dielectric-dependent hybrid": 0.81, "methods_agree_on_the_sign": "yes"}}, "r²SCAN+rVV10_structure": {"cell_A": [[3.837, 3.824, 0.339], [3.784, -3.772, 0.322], [-0.845, -0.018, -11.412]], "fractional_positions": {"Ti": "0.9462 0.4058 0.5694; 0.3443 0.2974 0.1786; 0.0241 0.0127 0.9796; 0.2340 0.7206 0.7707; 0.7268 0.2164 0.7700; 0.5360 0.5225 0.9801", "Sc": "0.3887 0.9574 0.5561; 0.7955 0.8557 0.1968", "Cl": "0.1312 0.6065 0.3013; 0.6692 0.6598 0.4480", "O": "0.0025 0.4286 0.7368; 0.9731 0.9586 0.8040; 0.5557 0.1053 0.2515; 0.3155 0.2459 0.0103; 0.1221 0.1770 0.4980; 0.4610 0.9737 0.7382; 0.0531 0.0940 0.1521; 0.1685 0.6858 0.5991; 0.2592 0.7431 0.9463; 0.5051 0.4926 0.8047; 0.6676 0.2162 0.5977; 0.7786 0.7877 0.0152; 0.7879 0.2730 0.9443; 0.5540 0.5638 0.1513"}}, "notes_on_the_results": {"doubts": ["The anatase cell ends in a different form in each functional, so their values are for different structures, in which some distances differ by about 1.8 Å or more, even at one volume.", "The functionals end in different forms of the anatase cell, whose framework's bonds number 42 in r²SCAN+rVV10, 42 in PBEsol and 46 in the LDA.", "The functionals differ more than twofold on the polarisation of its ions' shifts, so their static permittivities are for different states."]}, "run_times": ["a search with the learned potential PET-MAD (24 atoms): 199 s on 16 vCPUs (AMD EPYC).", "a search with the learned potential PET-MAD (24 atoms): 245 s on 32 vCPUs (AMD EPYC).", "PBEsol relaxation in VASP, 10 runs (24 atoms): 120 to 874 s each on 16 vCPUs (AMD EPYC, Intel Xeon).", "PBEsol forces on displaced atoms in VASP, 9 runs (24 atoms): 934 to 1,913 s each on 16 vCPUs (AMD EPYC, Intel Xeon).", "r²SCAN+rVV10 relaxation in VASP, 10 runs (24 atoms): 433 to 1,608 s each on 16 vCPUs (AMD EPYC, Intel Xeon).", "PBEsol permittivity and Born charges by perturbation theory in VASP, 3 runs (24 atoms): 884 to 957 s each on 16 vCPUs (AMD EPYC).", "r²SCAN+rVV10 forces on displaced atoms in VASP, 5 runs (24 atoms): 590 to 1,571 s each on 16 vCPUs (AMD EPYC).", "LDA relaxation in VASP, 8 runs (24 atoms): 185 to 942 s each on 16 vCPUs (AMD EPYC, Intel Xeon).", "LDA forces on displaced atoms in VASP, 8 runs (24 atoms): 79 to 792 s each on 16 vCPUs (AMD EPYC, Intel Xeon).", "r²SCAN+rVV10 relaxation under constant forces in VASP, 2 runs (24 atoms): 740 to 843 s each on 16 vCPUs (Intel Xeon).", "r²SCAN+rVV10 levels on a fine mesh in VASP (24 atoms): 598 s on 16 vCPUs (Intel Xeon).", "PBEsol relaxation under constant forces in VASP, 2 runs (24 atoms): 207 to 234 s each on 16 vCPUs (AMD EPYC, Intel Xeon).", "PBEsol levels on a fine mesh in VASP, 2 runs (24 atoms): 287 to 502 s each on 16 vCPUs (AMD EPYC, Intel Xeon).", "LDA permittivity and Born charges by perturbation theory in VASP (24 atoms): 692 s on 16 vCPUs (AMD EPYC).", "LDA relaxation under constant forces in VASP (24 atoms): 271 s on 16 vCPUs (Intel Xeon).", "LDA levels on a fine mesh in VASP (24 atoms): 327 s on 16 vCPUs (AMD EPYC).", "HSE06 single point in VASP (24 atoms): 668 s on 32 vCPUs (AMD EPYC).", "dielectric-dependent hybrid single point in VASP (24 atoms): 640 s on 32 vCPUs (AMD EPYC)."]}